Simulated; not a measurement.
{"formula": "Ca4SmO(BO3)3", "space_group": "Cm", "property": "phonon spectrum", "method": {"name": "harmonic phonons by finite displacements in r²SCAN", "program": "Our DFT code for the forces and phonopy 4.13 for the interpolation, with our own scripts for the force constants and sums", "known_error": "In our tests of r²SCAN, 11 of 136 crystals with a measured structure had an imaginary mode, and in 7 crystals whose lowest mode was at 20i to 73i cm⁻¹, VASP's lay within 9 cm⁻¹ of it."}, "notes": ["The LO–TO splitting is from Born charges and ε∞ found by perturbation theory in our DFT code with r²SCAN.", "The optical frequencies at Γ are without the shift of the longitudinal modes.", "The zone's boundary is listed only where a wave doubles the cell.", "A negative frequency is an imaginary one.", "Wavevectors q are in the reciprocal axes of the conventional cell. After ≡ comes the shortest equivalent one.", "Our tests of these vibrations against measurement had no crystal with a partly filled 4f shell in the core.", "The remaining notes are on the crystal's structure and ground state.", "Sm is calculated as trivalent, with its 4f electrons held in the core, so their moment and levels are left out. Its PAW file is pslibrary's, regenerated with an added f projector that was set by agreement with VASP.", "Sm's empty 4f level may really lie below the conduction band, and narrow the gap.", "The gap in r²SCAN is usually too narrow, unless a real 4f level lies inside it."], "caution": "Some of these results are doubtful; see the notes after them.", "values": {"has_imaginary_modes": true, "most_imaginary_frequency_cm-1": -26, "most_imaginary_at": "q = (1/3, 1, 0)", "highest_frequency_cm-1": 1361, "optical_frequencies_at_gamma_cm-1": [26, 97, 107, 110, 126, 128, 140, 152, 163, 173, 197, 209, 231, 241, 242, 245, 251, 255, 268, 277, 288, 291, 295, 297, 299, 301, 310, 319, 328, 333, 383, 397, 463, 589, 596, 599, 608, 618, 628, 737, 747, 749, 935, 937, 947, 1228, 1255, 1266, 1286, 1308, 1350], "highest_longitudinal_frequency_at_gamma_cm-1": 1360, "frequencies_at_zone_boundary_cm-1": {"q = (1/2, 1/2, 0)": [32, 60, 79, 83, 90, 98, 117, 123, 126, 134, 150, 166, 179, 192, 198, 221, 234, 245, 248, 254, 262, 264, 265, 277, 288, 295, 298, 303, 310, 317, 335, 342, 385, 398, 399, 492, 589, 594, 604, 612, 619, 630, 737, 748, 749, 935, 936, 948, 1244, 1256, 1262, 1321, 1353, 1361], "q = (1, 0, 0) ≡ (0, 1, 0)": [43, 54, 60, 73, 75, 110, 115, 123, 124, 141, 149, 160, 189, 199, 214, 219, 232, 244, 252, 257, 266, 267, 270, 272, 292, 294, 302, 304, 309, 310, 314, 340, 395, 400, 425, 466, 588, 597, 603, 609, 615, 632, 737, 748, 750, 935, 937, 947, 1249, 1250, 1268, 1319, 1343, 1360], "q = (1/2, 1/2, 1/2)": [48, 79, 98, 120, 123, 133, 151, 156, 163, 178, 191, 192, 204, 216, 221, 229, 249, 250, 254, 262, 276, 279, 280, 288, 295, 300, 303, 308, 315, 323, 330, 338, 346, 381, 418, 498, 588, 596, 599, 605, 609, 617, 769, 770, 771, 931, 932, 940, 1234, 1244, 1249, 1262, 1280, 1281], "q = (1, 0, 1/2) ≡ (0, 1, 1/2)": [53, 89, 100, 124, 131, 134, 140, 155, 165, 173, 188, 190, 198, 209, 212, 238, 243, 245, 265, 269, 277, 282, 285, 291, 292, 300, 304, 308, 313, 319, 324, 334, 352, 390, 416, 495, 586, 594, 602, 603, 612, 616, 769, 770, 771, 931, 932, 941, 1235, 1237, 1255, 1260, 1274, 1288], "q = (0, 0, 1/2)": [63, 69, 100, 118, 128, 139, 141, 178, 180, 182, 186, 194, 197, 202, 207, 232, 232, 249, 262, 262, 278, 280, 284, 285, 289, 294, 307, 310, 316, 328, 332, 344, 349, 374, 420, 498, 586, 593, 598, 611, 611, 614, 769, 770, 771, 931, 932, 940, 1235, 1241, 1251, 1262, 1274, 1286]}, "dispersion_cm-1": {"(ζ, 0, 0)": {"ζ = 0": [0, 0, 0, 26, 98, 107, 113, 126, 129, 140, 153, 163, 179, 197, 209, 231, 242, 245, 247, 251, 259, 268, 278, 288, 291, 295, 299, 299, 304, 310, 328, 333, 383, 395, 406, 502, 589, 596, 599, 610, 618, 631, 737, 747, 750, 935, 937, 947, 1249, 1255, 1286, 1308, 1350, 1352], "ζ = 1/2*": [-3, 61, 67, 89, 93, 101, 120, 122, 126, 137, 153, 156, 183, 185, 211, 221, 233, 237, 249, 253, 260, 264, 269, 274, 289, 295, 301, 306, 310, 317, 335, 339, 390, 395, 398, 493, 588, 597, 599, 613, 620, 631, 737, 748, 749, 936, 936, 948, 1249, 1254, 1261, 1320, 1353, 1361], "ζ = 2/3": [-26, 64, 70, 81, 84, 105, 117, 127, 130, 142, 150, 162, 186, 190, 205, 224, 234, 235, 248, 254, 260, 265, 269, 272, 290, 295, 302, 303, 309, 315, 335, 338, 389, 398, 407, 484, 589, 596, 598, 614, 619, 632, 737, 748, 749, 935, 936, 948, 1249, 1250, 1260, 1321, 1356, 1358], "ζ = 1": [43, 54, 60, 73, 75, 110, 115, 123, 124, 141, 149, 160, 189, 199, 214, 219, 232, 244, 252, 257, 266, 267, 270, 272, 292, 294, 302, 304, 309, 310, 314, 340, 395, 400, 425, 466, 588, 597, 603, 609, 615, 632, 737, 748, 750, 935, 937, 947, 1249, 1250, 1268, 1319, 1343, 1360]}, "(0, ζ, 0)": {"ζ = 0": [0, 0, 0, 26, 97, 107, 110, 128, 140, 145, 152, 166, 173, 200, 216, 241, 242, 242, 251, 251, 255, 269, 277, 291, 293, 296, 297, 301, 307, 314, 319, 333, 374, 397, 439, 463, 591, 597, 599, 608, 618, 628, 737, 749, 749, 935, 937, 947, 1228, 1266, 1286, 1308, 1342, 1360], "ζ = 1/2*": [30, 40, 46, 68, 82, 93, 116, 120, 132, 140, 156, 168, 181, 204, 210, 232, 239, 244, 248, 253, 262, 266, 273, 282, 293, 294, 299, 301, 310, 311, 317, 339, 384, 397, 433, 465, 590, 594, 604, 607, 617, 630, 737, 749, 750, 935, 937, 947, 1234, 1264, 1274, 1315, 1342, 1360], "ζ = 1": [43, 54, 60, 73, 75, 110, 115, 123, 124, 141, 149, 160, 189, 199, 214, 219, 232, 244, 252, 257, 266, 267, 270, 272, 292, 294, 302, 304, 309, 310, 314, 340, 395, 400, 425, 466, 588, 597, 603, 609, 615, 632, 737, 748, 750, 935, 937, 947, 1249, 1250, 1268, 1319, 1343, 1360]}, "(0, 0, ζ)": {"ζ = 0": [0, 0, 0, 26, 100, 107, 113, 126, 128, 140, 153, 163, 180, 197, 209, 231, 241, 243, 245, 254, 267, 268, 288, 288, 295, 297, 299, 300, 308, 310, 328, 330, 357, 383, 461, 477, 589, 596, 599, 611, 618, 629, 741, 747, 770, 935, 937, 947, 1228, 1255, 1286, 1291, 1311, 1350], "ζ = 1/4*": [36, 66, 77, 114, 118, 129, 137, 147, 162, 167, 173, 185, 206, 211, 216, 227, 228, 236, 237, 251, 265, 267, 280, 284, 293, 293, 305, 306, 312, 313, 334, 334, 357, 382, 446, 485, 589, 594, 596, 611, 615, 622, 757, 761, 771, 933, 933, 943, 1229, 1253, 1270, 1272, 1296, 1313], "ζ = 1/2": [63, 69, 100, 118, 128, 139, 141, 178, 180, 182, 186, 194, 197, 202, 207, 232, 232, 249, 262, 262, 278, 280, 284, 285, 289, 294, 307, 310, 316, 328, 332, 344, 349, 374, 420, 498, 586, 593, 598, 611, 611, 614, 769, 770, 771, 931, 932, 940, 1235, 1241, 1251, 1262, 1274, 1286]}}, "density_of_states": {"bin_width_cm-1": 100, "percent_of_modes": [7, 17, 24, 14, 4, 5, 7, 6, 0, 6, 0, 0, 9, 3], "percent_imaginary": "<0.1"}, "mean_frequency_cm-1": null, "zero_point_energy_meV_per_atom": null, "vibrational_entropy_J_per_K_mol_atoms": null, "isochoric_heat_capacity_J_per_K_mol_atoms": null}, "structure": {"cell": {"a": 8.093, "b": 15.981, "c": 3.574, "beta": 101.35}, "sites": [["Ca", "4b", 0, 0.1129, 0], ["Ca", "4b", 0.1242, 0.3176, 0.331], ["Sm", "2a", 0.3578, 0, 0.6705], ["B", "2a", 0.7355, 0, 0.3736], ["B", "4b", 0.3106, 0.1944, 0.7558], ["O", "2a", 0.1822, 0, 0.0901], ["O", "2a", 0.5618, 0, 0.2762], ["O", "4b", 0.1543, 0.1708, 0.5578], ["O", "4b", 0.3215, 0.4252, 0.4222], ["O", "4b", 0.3273, 0.269, 0.9502], ["O", "4b", 0.4496, 0.1437, 0.7547]], "relaxed_in": "r²SCAN", "starting_structure": "a measured one from the Crystallography Open Database"}, "ground_state": {"method": "r²SCAN", "program": "our DFT code", "energy_above_hull_meV_per_atom": 0, "magnetic_order_without_4f_moments": "none"}, "notes_on_the_results": {"notes": ["The force constants are from frozen waves at 9 distinct wavevectors, on a superlattice that is at least 14 Å across. One more wave was calculated, where the interpolation was imaginary.", "There are imaginary modes at 1 of the 10 wavevectors that were calculated. The lowest calculated mode is 26i cm⁻¹ at q = (1/3, 1, 0). It has 46% of its kinetic energy on O, 30% on Ca and 19% on Sm. O moves furthest. So the crystal would distort at 0 K, unless zero-point motion prevents it. Heat can make such a structure stable, which harmonic phonons can't show.", "The sums over the modes don't count as values, since they need every mode to be real. With every imaginary mode taken as a real one of the same size, the sums over the zone give a mean frequency of 462 cm⁻¹, a zero-point energy of 85.8 meV per atom, and at 298 K an entropy of 18.3 and a heat capacity of 17.2 J/(K·mol of atoms). The lowest gap in the spectrum runs from 502 to 586 cm⁻¹.", "The dispersion's lines are in the reciprocal axes of the conventional cell, and run from Γ up to the wave that doubles the primitive cell. A point with * is interpolated, which is least sure for the lowest branches, and can make a real mode imaginary. At ζ = 0 the longitudinal modes have their shift for that direction. Here the interpolation may well make the lowest modes too soft."]}, "run_times": {"this_property": ["Our DFT code, r²SCAN single point, 344 runs: from 11 s (18 atoms, 64 k-points) to 5.5 min (72 atoms, 16 k-points) on 4 vCPUs, summing to 6.7 h.", "Our DFT code, r²SCAN single point, 64 runs: from 8 s (36 atoms, 32 k-points) to 44 s (72 atoms, 16 k-points) on 16 vCPUs, summing to 23 min.", "Our DFT code, r²SCAN single point, 17 runs (72 atoms, 16 k-points): 4 s each on one H100 GPU, summing to 65 s.", "Our DFT code, r²SCAN DFPT permittivity and Born charges with their ground state (18 atoms, 48 k-points): 3.5 min on 4 vCPUs (AMD EPYC).", "phonopy, phonon spectrum and thermal properties from given force constants (18 atoms): 31 s on 4 vCPUs (Intel Xeon).", "phonopy, phonon density of states from given force constants (18 atoms): 14 s on 4 vCPUs (Intel Xeon).", "phonopy, phonon dispersion from given force constants (18 atoms): 2 s on 4 vCPUs (AMD EPYC).", "Together these used 33 vCPU-hours and 65 s of an H100."]}}